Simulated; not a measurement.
{"formula": "Sb2(SO4)3", "space_group": "R-3", "property": "Bader charges", "method": {"name": "r²SCAN, with Bader's analysis of the density", "program": "our DFT code", "known_error": "In our tests on over 100 crystals, our DFT code's and VASP's mean charges of an element differed by 0.01 e in the median, and by about 0.3 e at most, in perchlorates, where our DFT code's match a calculation with all the electrons."}, "notes": ["Sites are numbered by element in the order of the structure's list, and are given only where an element's atoms differ by 0.05 e or more.", "A Bader charge is not an oxidation state: in a salt it's usually smaller, and in an alloy it also counts how the atoms share the space.", "Our own script averages the atoms' charges, and gives any maximum of the density on a bond between two like atoms of a non-metal or metalloid to those atoms.", "The values leave out spin–orbit coupling.", "The remaining notes are on the crystal's structure and ground state.", "The gap in r²SCAN is typically 20 to 30% too narrow, by our tests.", "With spin–orbit coupling a gap in r²SCAN is usually too narrow, so it needn't be nearer the real one than the gap without."], "caution": "The crystal's structure or ground state is in some doubt; see the notes after the results.", "structure": {"cell": {"a": 9.461, "c": 20.737}, "sites": [["Sb", "6c", 0, 0, 0.1295], ["Sb", "6c", 0, 0, 0.3618], ["S", "18f", -0.0092, 0.251, 0.7496], ["O", "18f", -0.0081, 0.8162, 0.187], ["O", "18f", 0.0109, 0.2496, 0.0857], ["O", "18f", 0.0355, 0.5137, 0.0687], ["O", "18f", 0.0713, 0.1968, 0.6996]], "relaxed_in": "r²SCAN", "starting_structure": "a calculated one from the Materials Project"}, "values": {"mean_charges_e": {"Sb": 2.23, "S": 4.09, "O": -1.39}, "charges_of_unlike_sites_e": {"Sb1": 2.26, "Sb2": 2.2}, "mean_basin_volumes_Å3": {"Sb": 18.6, "S": 3.6, "O": 16.2}}, "ground_state": {"method": "r²SCAN", "program": "our DFT code", "energy_above_hull_meV_per_atom": 21, "magnetic_order": "none"}, "notes_on_the_results": {"notes": ["The basins leave out 10% of the cell, where the density is under 0.001 electrons per bohr³.", "The remaining notes are on the crystal's structure and ground state.", "The crystal's relaxation moved far from the starting structure.", "The crystal lies 21 meV per atom above another structure of this formula, one from OQMD in space group P2_1/c."]}, "run_times": {"this_property": ["Our DFT code, r²SCAN single point with Bader charges (34 atoms, 80 k-points): 24 s on 16 vCPUs (AMD EPYC)."]}}